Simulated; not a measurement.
{"formula": "Fr3KPo2", "space_group": "P-4m2", "property": "effective masses", "method": {"name": "r²SCAN+rVV10 without spin–orbit coupling or phonons, as the bare bands' conductivity masses, averaged over each edge's carriers at 300 K", "program": "The DFT code and BoltzTraP2 26.3.1", "known_error": "Without spin–orbit coupling, masses in compounds of Tl, Pb, Bi, Po or At can be far off, and in our tests on two lead chalcogenides were about four times the measured ones or more."}, "notes": ["A carrier's mass is the harmonic mean over directions.", "The distance to the next band is the least at one k-point, among the states within 0.1 eV of the edge.", "Spin–orbit coupling on its heavy atoms can change the masses markedly.", "The remaining notes are on the crystal's structure and ground state.", "Nearly all the compounds of Fr and Po from which the hull is built are copies of like elements' compounds, so a missing competing phase is likelier than usual.", "Without spin–orbit coupling, the gap in r²SCAN+rVV10 of a compound of Pb, Bi or Po can be far wider than the real one, as it is in PbTe and Bi₂Te₃.", "With spin–orbit coupling a gap in r²SCAN+rVV10 is usually too narrow, so it needn't be nearer the real one than the gap without."], "structure": {"cell": {"a": 6.369, "c": 8.992}, "sites": [["Fr", "1a", 0, 0, 0], ["Fr", "1b", 0.5, 0.5, 0], ["Fr", "1c", 0.5, 0.5, 0.5], ["K", "1d", 0, 0, 0.5], ["Po", "2g", 0, 0.5, 0.2625]], "relaxed_in": "r²SCAN+rVV10", "starting_structure": "a guess, made by putting other elements into another crystal's structure, with its cell estimated from like compounds, by learned potentials and a fit to DFT's volumes"}, "values": {"electron_mass_mₑ": 0.26, "electron_masses_by_direction_mₑ": {"in the ab plane": 0.26, "along c": 0.27}, "electron_density_of_states_mass_mₑ": 0.26, "effective_density_of_conduction_states_at_300_K_per_cm3": 3.3e+18, "conduction_bottom_at": "Γ", "distance_to_the_next_conduction_band_eV": 1.15, "hole_mass_mₑ": 1.9, "hole_masses_by_direction_mₑ": {"in the ab plane": 2.9, "along c": 1.2}, "hole_density_of_states_mass_mₑ": 1.9, "effective_density_of_valence_states_at_300_K_per_cm3": 6.6e+19, "valence_top_at": "M", "distance_to_the_next_valence_band_eV": 0.05}, "ground_state": {"method": "r²SCAN+rVV10", "program": "dft", "energy_above_hull_meV_per_atom": 68, "magnetic_order": "none"}, "run_times": {"this_property": ["r²SCAN+rVV10 single point with band energies, 2 runs (6 atoms, 36 k-points): 22 s (bands at 24 k-points) and 53 s (bands at 45 k-points) on 4 vCPUs.", "r²SCAN+rVV10 single point with band energies, 4 runs (6 atoms, 36 k-points): from 32 s (bands at 84 k-points) to 88 s (bands at 320 k-points) on 16 vCPUs (Intel Xeon), summing to 4.0 min.", "BoltzTraP2, band interpolation and Boltzmann transport (6 atoms, 5 bands, 256 irreducible k-points): 7 s on 4 vCPUs (Intel Xeon).", "Together these used 70 vCPU-minutes."]}}